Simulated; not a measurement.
{"material": "amorphous HfO₂ on InGaSb₂", "family": "amorphous insulators on silicon, germanium and other cubic channels", "design": {"channel": "InGaSb2", "host": "Hf", "guest": null, "share": 0.5, "nitrogen": 0}, "what": "one periodic stack of amorphous HfO₂ and InGaSb₂(001), with two interfaces", "formula": "Ga24Hf54In24O120Sb40", "method": "A stack is periodic, with two abrupt interfaces on InGaSb₂(001), and has no native oxide, interlayer, hydrogen or fixed charge. Both of the channel's faces end in Ga and In. The insulator has just enough extra anions to take the electrons of the faces' cut bonds. The channel is an unstrained, ordered cell of eight atoms, and not a random alloy. The insulator was melted and quenched between the faces by the learned potential PET-MAD, with every mass set to 25 u, under restraints that keep the channel whole, its back bonds free of anions, the anions apart and the film unpolarised. Then r²SCAN relaxed it for up to about eight steps at one k-point, with the channel's inner planes held, and lined up the two sides by the potentials at their atoms. The insulator's edges are medians over 6 cells of the glass alone, which PET-MAD quenched and r²SCAN relaxed. They are from PBE0 with 1/ε∞ of exact exchange, in one snapshot of PET-MAD's zero-point and 300 K vibrations. The channel's edges are HSE06's at r²SCAN's lattice, with the valence edge raised as spin–orbit coupling raises r²SCAN's. The code is our DFT code, but for the channel's lattice and spin–orbit shift and the glass's ε∞, which are VASP's.", "check_against_measurements": {"summary": "This method failed its check, against internal photoemission from one group on 12 channels and photoemission from seven groups on silicon. Between channels, a change in the insulator's conduction edge over the channel's valence edge was 0.68 eV off (root mean square), where 0.5 was allowed and predicting no change gives 0.70. A change of insulator was 0.69 eV off for electrons, against 0.64, and 0.87 for holes, against 0.92. Without silica, both were about twice as far off as predicting no change. Against internal photoemission, the conduction edges of insulators other than silica lay 0.5 eV too low on silicon, on average, and 0.5 eV too high on germanium. Barriers for holes were 0.7 eV too high on average, and Al₂O₃'s and HfO₂'s on silicon 0.9 to 2.3 eV too high. Nine of the alloy channels weren't compared, SiGe among them. The channel's gap, which the barrier for electrons subtracts, is unchecked, as are the density, the permittivity and the bonds.", "properties": {}}, "caveats": ["The potential feels no long-range field, and it sets where the ions near the interface end up, and so the interface's dipole. Melting eight pairs again in r²SCAN moved their mean barriers by up to 0.7 eV, and the standard errors leave that out.", "A stack has a gap if r²SCAN gives it over 0.3 eV at its one k-point. The others are averaged in, and the mean is unsound if they are the majority.", "By our own rule, a cell is partly crystallised if its cations' strongest Bragg peak is over half a perfect crystal's. Glassy ones have 0.15 to 0.4 of it, and some lie between.", "The hybrid's gaps of these glasses can miss those of real films by about 2 eV either way. Silica's is 9.9 eV against a measured 8.9 (Afanas'ev and Stesmans, 2000)."], "caution": "Some of these results are doubtful; see the notes after them.", "this_stack": {"electron_barrier_ev": 2.829, "hole_barrier_ev": 3.285, "r2scan_gap_at_one_k_point_ev": 0.725}, "mean_of_all_stacks": {"electron_barrier_ev": 2.928, "hole_barrier_ev": 3.184, "percent_with_a_gap": 100.0}, "partly_crystallised": false, "strongest_bragg_peak_of_the_cations": 0.208, "mean_atom_of_the_channel_faces": {"bonds_to_insulator_anions": 2.125, "bonds_to_insulator_cations": 0.062, "bonds_along_the_face": 0.0, "share_with_under_four_bonds": 0.062}, "largest_force_left_ev_angstrom": 0.117, "quench_ps": 13.8, "structure_from_learned_potential": {"lattice_angstrom": [[12.697, 0.0, 0.0], [0.0, 12.697, 0.0], [0.0, 0.0, 32.666]], "sites_fractional": [["Ga", 0.0229, 0.0087, 0.4979], ["In", 0.2261, 0.208, 0.4836], ["Ga", 0.0189, 0.536, 0.4962], ["In", 0.2411, 0.7075, 0.5031], ["Ga", 0.5357, 0.9974, 0.4896], ["In", 0.7238, 0.2048, 0.4923], ["Ga", 0.4982, 0.4846, 0.4669], ["In", 0.7144, 0.689, 0.4784], ["Sb", 0.1071, 0.3716, 0.4454], ["Sb", 0.3941, 0.1103, 0.4405], ["Sb", 0.1225, 0.863, 0.4485], ["Sb", 0.3638, 0.6209, 0.4338], ["Sb", 0.625, 0.3474, 0.4344], ["Sb", 0.891, 0.1186, 0.4444], ["Sb", 0.6212, 0.8618, 0.4369], ["Sb", 0.8933, 0.6174, 0.4364], ["Ga", 0.9971, 0.2503, 0.392], ["In", 0.2451, 0.9904, 0.3928], ["Ga", 0.0031, 0.756, 0.3916], ["In", 0.2367, 0.4865, 0.3893], ["Ga", 0.4926, 0.2399, 0.3878], ["In", 0.7541, 0.9996, 0.3912], ["Ga", 0.4914, 0.7445, 0.3891], ["In", 0.7511, 0.4948, 0.3892], ["Sb", 0.1164, 0.125, 0.3401], ["Sb", 0.3836, 0.375, 0.3401], ["Sb", 0.1164, 0.625, 0.3401], ["Sb", 0.3836, 0.875, 0.3401], ["Sb", 0.6164, 0.125, 0.3401], ["Sb", 0.8836, 0.375, 0.3401], ["Sb", 0.6164, 0.625, 0.3401], ["Sb", 0.8836, 0.875, 0.3401], ["Ga", 0.0, 0.0, 0.2915], ["In", 0.25, 0.25, 0.2915], ["Ga", 0.0, 0.5, 0.2915], ["In", 0.25, 0.75, 0.2915], ["Ga", 0.5, 0.0, 0.2915], ["In", 0.75, 0.25, 0.2915], ["Ga", 0.5, 0.5, 0.2915], ["In", 0.75, 0.75, 0.2915], ["Sb", 0.1164, 0.375, 0.2429], ["Sb", 0.3836, 0.125, 0.2429], ["Sb", 0.1164, 0.875, 0.2429], ["Sb", 0.3836, 0.625, 0.2429], ["Sb", 0.6164, 0.375, 0.2429], ["Sb", 0.8836, 0.125, 0.2429], ["Sb", 0.6164, 0.875, 0.2429], ["Sb", 0.8836, 0.625, 0.2429], ["Ga", 0.0, 0.25, 0.1944], ["In", 0.25, 0.0, 0.1944], ["Ga", 0.0, 0.75, 0.1944], ["In", 0.25, 0.5, 0.1944], ["Ga", 0.5, 0.25, 0.1944], ["In", 0.75, 0.0, 0.1944], ["Ga", 0.5, 0.75, 0.1944], ["In", 0.75, 0.5, 0.1944], ["Sb", 0.1164, 0.125, 0.1458], ["Sb", 0.3836, 0.375, 0.1458], ["Sb", 0.1164, 0.625, 0.1458], ["Sb", 0.3836, 0.875, 0.1458], ["Sb", 0.6164, 0.125, 0.1458], ["Sb", 0.8836, 0.375, 0.1458], ["Sb", 0.6164, 0.625, 0.1458], ["Sb", 0.8836, 0.875, 0.1458], ["Ga", 0.9948, 0.0051, 0.0955], ["In", 0.2497, 0.2457, 0.0984], ["Ga", 0.0012, 0.4994, 0.0974], ["In", 0.2565, 0.7441, 0.0961], ["Ga", 0.508, 0.9888, 0.0988], ["In", 0.7635, 0.2397, 0.0984], ["Ga", 0.5023, 0.5019, 0.0993], ["In", 0.7413, 0.761, 0.0953], ["Sb", 0.1263, 0.3766, 0.0497], ["Sb", 0.3783, 0.1016, 0.0554], ["Sb", 0.1261, 0.8789, 0.0489], ["Sb", 0.3947, 0.6175, 0.0454], ["Sb", 0.6321, 0.3821, 0.0579], ["Sb", 0.8771, 0.1207, 0.0423], ["Sb", 0.6086, 0.8801, 0.0396], ["Sb", 0.8686, 0.6183, 0.0521], ["Ga", 0.989, 0.2741, 0.0043], ["In", 0.2886, 0.9571, 0.9961], ["Ga", 0.0158, 0.7271, 0.0176], ["In", 0.3044, 0.4428, 0.0045], ["Ga", 0.506, 0.2436, 0.0261], ["In", 0.689, 0.0576, 0.9929], ["Ga", 0.5209, 0.7178, 0.9907], ["In", 0.7256, 0.5142, 0.999], ["O", 0.9444, 0.9841, 0.5434], ["O", 0.4207, 0.1251, 0.9077], ["O", 0.6729, 0.4885, 0.5598], ["O", 0.0349, 0.3583, 0.8723], ["Hf", 0.8651, 0.9208, 0.9181], ["O", 0.6216, 0.4066, 0.7527], ["O", 0.1977, 0.9114, 0.6734], ["O", 0.943, 0.0368, 0.8035], ["O", 0.1778, 0.3032, 0.7145], ["Hf", 0.9374, 0.966, 0.6026], ["Hf", 0.2418, 0.6887, 0.754], ["O", 0.3306, 0.4351, 0.6863], ["Hf", 0.3535, 0.4774, 0.9025], ["O", 0.8172, 0.451, 0.869], ["Hf", 0.741, 0.1625, 0.892], ["O", 0.814, 0.4321, 0.6135], ["O", 0.7641, 0.3815, 0.7], ["Hf", 0.4222, 0.2994, 0.561], ["O", 0.7702, 0.6514, 0.6183], ["Hf", 0.8019, 0.4635, 0.7547], ["Hf", 0.1255, 0.5965, 0.6543], ["O", 0.7668, 0.1577, 0.7181], ["Hf", 0.812, 0.5509, 0.5697], ["O", 0.6235, 0.2598, 0.9064], ["O", 0.1973, 0.7246, 0.917], ["Hf", 0.5216, 0.5663, 0.5496], ["Hf", 0.109, 0.5795, 0.9308], ["O", 0.1098, 0.9677, 0.5973], ["O", 0.4395, 0.2313, 0.83], ["O", 0.526, 0.7682, 0.7009], ["O", 0.9671, 0.0079, 0.6673], ["Hf", 0.9066, 0.6, 0.8542], ["Hf", 0.2341, 0.8612, 0.6135], ["O", 0.1326, 0.0961, 0.5184], ["O", 0.1514, 0.4494, 0.6394], ["Hf", 0.7349, 0.8805, 0.7413], ["Hf", 0.0609, 0.0701, 0.8434], ["Hf", 0.4333, 0.7987, 0.5594], ["O", 0.422, 0.5563, 0.5964], ["Hf", 0.2533, 0.4384, 0.7422], ["O", 0.3387, 0.0064, 0.8461], ["O", 0.9801, 0.8183, 0.9044], ["Hf", 0.2788, 0.0377, 0.9049], ["O", 0.2088, 0.5628, 0.7887], ["Hf", 0.1547, 0.3089, 0.9118], ["Hf", 0.8777, 0.1516, 0.6734], ["O", 0.5292, 0.6443, 0.808], ["O", 0.3338, 0.9074, 0.9345], ["Hf", 0.7211, 0.7848, 0.5833], ["O", 0.9533, 0.0657, 0.8915], ["O", 0.9653, 0.4771, 0.8158], ["O", 0.137, 0.9666, 0.8939], ["O", 0.4035, 0.4092, 0.7654], ["O", 0.3135, 0.3128, 0.9246], ["O", 0.0194, 0.7673, 0.6825], ["O", 0.894, 0.3729, 0.9884], ["O", 0.7793, 0.7995, 0.7956], ["Hf", 0.6427, 0.2717, 0.7034], ["O", 0.3437, 0.3297, 0.6127], ["Hf", 0.0485, 0.9085, 0.7083], ["Hf", 0.9034, 0.412, 0.9296], ["Hf", 0.5227, 0.8816, 0.6591], ["O", 0.5293, 0.1585, 0.6855], ["Hf", 0.6562, 0.7237, 0.9147], ["Hf", 0.6746, 0.0768, 0.5821], ["O", 0.4722, 0.9202, 0.5286], ["O", 0.4231, 0.3271, 0.9913], ["O", 0.875, 0.8245, 0.6148], ["Hf", 0.0561, 0.0676, 0.939], ["O", 0.9628, 0.1732, 0.7326], ["O", 0.2616, 0.8162, 0.8487], ["Hf", 0.6917, 0.3409, 0.5976], ["O", 0.1744, 0.0915, 0.7995], ["O", 0.1805, 0.5872, 0.7116], ["O", 0.7689, 0.7825, 0.696], ["Hf", 0.6526, 0.4386, 0.8895], ["O", 0.4015, 0.8342, 0.6204], ["O", 0.9776, 0.7381, 0.8275], ["O", 0.4573, 0.4226, 0.5208], ["Hf", 0.3408, 0.7616, 0.8995], ["O", 0.7934, 0.5855, 0.6912], ["O", 0.7219, 0.9349, 0.5686], ["O", 0.0802, 0.4263, 0.9446], ["O", 0.1299, 0.0592, 0.7248], ["O", 0.1674, 0.3568, 0.7865], ["O", 0.8276, 0.3244, 0.7819], ["O", 0.9158, 0.8923, 0.7446], ["O", 0.7501, 0.0087, 0.7796], ["Hf", 0.2157, 0.3103, 0.6528], ["Hf", 0.8966, 0.3257, 0.84], ["O", 0.5338, 0.5628, 0.6668], ["Hf", 0.5234, 0.3247, 0.7939], ["O", 0.5377, 0.3771, 0.5986], ["O", 0.5703, 0.2019, 0.7581], ["O", 0.5674, 0.0119, 0.6221], ["Hf", 0.4387, 0.4506, 0.6389], ["O", 0.961, 0.972, 0.9661], ["Hf", 0.6759, 0.6787, 0.8226], ["O", 0.4975, 0.4155, 0.9149], ["O", 0.6218, 0.5882, 0.8799], ["O", 0.763, 0.0563, 0.9364], ["O", 0.6138, 0.9592, 0.7112], ["Hf", 0.8934, 0.4337, 0.6703], ["O", 0.5318, 0.0143, 0.7979], ["O", 0.1891, 0.7157, 0.6261], ["Hf", 0.4742, 0.2606, 0.9355], ["O", 0.7815, 0.6908, 0.5385], ["O", 0.159, 0.1611, 0.8869], ["O", 0.6413, 0.6446, 0.9735], ["O", 0.9392, 0.4663, 0.727], ["O", 0.2709, 0.5268, 0.9497], ["O", 0.4017, 0.6677, 0.5275], ["O", 0.1272, 0.6039, 0.5187], ["O", 0.7847, 0.6881, 0.8729], ["Hf", 0.1033, 0.202, 0.7601], ["O", 0.612, 0.3841, 0.8356], ["O", 0.9401, 0.2857, 0.6597], ["O", 0.5904, 0.5831, 0.491], ["O", 0.0041, 0.2183, 0.8108], ["O", 0.6243, 0.0555, 0.8668], ["Hf", 0.5075, 0.4967, 0.7252], ["O", 0.382, 0.614, 0.7389], ["O", 0.7513, 0.8295, 0.9394], ["O", 0.2117, 0.0709, 0.9607], ["O", 0.8551, 0.2743, 0.9018], ["O", 0.566, 0.1745, 0.9807], ["O", 0.5775, 0.7174, 0.5643], ["O", 0.3135, 0.0326, 0.6071], ["Hf", 0.8833, 0.7076, 0.6618], ["Hf", 0.916, 0.8775, 0.8076], ["Hf", 0.119, 0.4689, 0.8279], ["O", 0.6292, 0.083, 0.5183], ["O", 0.7259, 0.2305, 0.5573], ["O", 0.7958, 0.1872, 0.8348], ["O", 0.3117, 0.1717, 0.6706], ["Hf", 0.8463, 0.1482, 0.7763], ["O", 0.8143, 0.9283, 0.8566], ["Hf", 0.4741, 0.092, 0.847], ["O", 0.6171, 0.8088, 0.8619], ["Hf", 0.4901, 0.7305, 0.7611], ["O", 0.08, 0.6435, 0.983], ["O", 0.2964, 0.2124, 0.5442], ["Hf", 0.5087, 0.0577, 0.7368], ["O", 0.1595, 0.8318, 0.7531], ["O", 0.0874, 0.9108, 0.8235], ["O", 0.2707, 0.8193, 0.5548], ["O", 0.3736, 0.6186, 0.8807], ["O", 0.0531, 0.2232, 0.9559], ["O", 0.5058, 0.1783, 0.5833], ["Hf", 0.25, 0.9289, 0.7979], ["O", 0.529, 0.3728, 0.6843], ["O", 0.7462, 0.4536, 0.9419], ["O", 0.9213, 0.4972, 0.534], ["O", 0.3502, 0.8024, 0.7749], ["O", 0.8241, 0.0777, 0.6166], ["Hf", 0.2679, 0.0377, 0.6981], ["O", 0.1436, 0.2078, 0.6158], ["O", 0.2236, 0.4304, 0.8725], ["O", 0.7832, 0.576, 0.8006], ["O", 0.4207, 0.9926, 0.682], ["Hf", 0.0989, 0.7883, 0.8686], ["Hf", 0.194, 0.103, 0.5777], ["Hf", 0.4439, 0.1158, 0.6357], ["O", 0.946, 0.564, 0.9155], ["O", 0.4922, 0.7512, 0.9356], ["Hf", 0.6522, 0.6636, 0.6785], ["O", 0.6109, 0.6156, 0.7368], ["O", 0.9703, 0.5759, 0.6454], ["O", 0.089, 0.6093, 0.8656], ["O", 0.6999, 0.24, 0.6438], ["Hf", 0.6676, 0.934, 0.8286], ["O", 0.3446, 0.0212, 0.7529], ["O", 0.6343, 0.7911, 0.6355], ["O", 0.6065, 0.8318, 0.7778]]}, "structure_after_r2scan": {"lattice_angstrom": [[12.697, 0.0, 0.0], [0.0, 12.697, 0.0], [0.0, 0.0, 32.666]], "sites_fractional": [["Ga", 0.0193, 0.0162, 0.4935], ["In", 0.2221, 0.2133, 0.4777], ["Ga", 0.0245, 0.5513, 0.4945], ["In", 0.2568, 0.7164, 0.5017], ["Ga", 0.5383, 0.9954, 0.4979], ["In", 0.716, 0.2111, 0.4893], ["Ga", 0.4949, 0.4964, 0.4608], ["In", 0.7118, 0.7018, 0.4863], ["Sb", 0.1026, 0.3762, 0.4432], ["Sb", 0.3957, 0.1106, 0.4424], ["Sb", 0.1226, 0.8658, 0.4486], ["Sb", 0.3637, 0.6315, 0.4296], ["Sb", 0.6194, 0.3515, 0.432], ["Sb", 0.8863, 0.1256, 0.4426], ["Sb", 0.6189, 0.8671, 0.4403], ["Sb", 0.8878, 0.6302, 0.4392], ["Ga", 0.9969, 0.2522, 0.3904], ["In", 0.2467, 0.9914, 0.3935], ["Ga", 0.004, 0.7575, 0.3917], ["In", 0.2374, 0.4876, 0.3886], ["Ga", 0.4903, 0.2378, 0.3872], ["In", 0.7525, 0.9984, 0.3917], ["Ga", 0.497, 0.7501, 0.3882], ["In", 0.7556, 0.4989, 0.3908], ["Sb", 0.1164, 0.125, 0.3401], ["Sb", 0.3836, 0.375, 0.3401], ["Sb", 0.1164, 0.625, 0.3401], ["Sb", 0.3836, 0.875, 0.3401], ["Sb", 0.6164, 0.125, 0.3401], ["Sb", 0.8836, 0.375, 0.3401], ["Sb", 0.6164, 0.625, 0.3401], ["Sb", 0.8836, 0.875, 0.3401], ["Ga", 0.0, 0.0, 0.2915], ["In", 0.25, 0.25, 0.2915], ["Ga", 0.0, 0.5, 0.2915], ["In", 0.25, 0.75, 0.2915], ["Ga", 0.5, 0.0, 0.2915], ["In", 0.75, 0.25, 0.2915], ["Ga", 0.5, 0.5, 0.2915], ["In", 0.75, 0.75, 0.2915], ["Sb", 0.1164, 0.375, 0.2429], ["Sb", 0.3836, 0.125, 0.2429], ["Sb", 0.1164, 0.875, 0.2429], ["Sb", 0.3836, 0.625, 0.2429], ["Sb", 0.6164, 0.375, 0.2429], ["Sb", 0.8836, 0.125, 0.2429], ["Sb", 0.6164, 0.875, 0.2429], ["Sb", 0.8836, 0.625, 0.2429], ["Ga", 0.0, 0.25, 0.1944], ["In", 0.25, 0.0, 0.1944], ["Ga", 0.0, 0.75, 0.1944], ["In", 0.25, 0.5, 0.1944], ["Ga", 0.5, 0.25, 0.1944], ["In", 0.75, 0.0, 0.1944], ["Ga", 0.5, 0.75, 0.1944], ["In", 0.75, 0.5, 0.1944], ["Sb", 0.1164, 0.125, 0.1458], ["Sb", 0.3836, 0.375, 0.1458], ["Sb", 0.1164, 0.625, 0.1458], ["Sb", 0.3836, 0.875, 0.1458], ["Sb", 0.6164, 0.125, 0.1458], ["Sb", 0.8836, 0.375, 0.1458], ["Sb", 0.6164, 0.625, 0.1458], ["Sb", 0.8836, 0.875, 0.1458], ["Ga", 0.9915, 0.0107, 0.0948], ["In", 0.2436, 0.2519, 0.0971], ["Ga", 0.999, 0.5028, 0.0968], ["In", 0.2564, 0.7444, 0.0941], ["Ga", 0.5029, 0.9931, 0.0969], ["In", 0.7579, 0.2469, 0.0973], ["Ga", 0.4963, 0.5081, 0.097], ["In", 0.737, 0.7657, 0.0947], ["Sb", 0.1218, 0.3828, 0.0461], ["Sb", 0.3772, 0.1125, 0.0524], ["Sb", 0.1268, 0.8892, 0.0483], ["Sb", 0.3862, 0.6162, 0.0393], ["Sb", 0.6313, 0.3931, 0.0548], ["Sb", 0.8729, 0.132, 0.0393], ["Sb", 0.6069, 0.8892, 0.0368], ["Sb", 0.8648, 0.6233, 0.0508], ["Ga", 0.9752, 0.2936, 0.0003], ["In", 0.2766, 0.9794, 0.9918], ["Ga", 0.0068, 0.744, 0.0184], ["In", 0.2898, 0.4424, 0.9924], ["Ga", 0.5061, 0.2541, 0.0223], ["In", 0.6871, 0.0709, 0.9886], ["Ga", 0.5151, 0.7307, 0.987], ["In", 0.7219, 0.5288, 0.9942], ["O", 0.9373, 0.9934, 0.5383], ["O", 0.4046, 0.1617, 0.9018], ["O", 0.6921, 0.5187, 0.5584], ["O", 0.0233, 0.3882, 0.8685], ["Hf", 0.8528, 0.9427, 0.9121], ["O", 0.6187, 0.4337, 0.7423], ["O", 0.189, 0.9314, 0.6687], ["O", 0.9322, 0.0616, 0.7978], ["O", 0.1748, 0.326, 0.7102], ["Hf", 0.9199, 0.9806, 0.597], ["Hf", 0.2357, 0.711, 0.7513], ["O", 0.3179, 0.4634, 0.6785], ["Hf", 0.342, 0.5032, 0.8977], ["O", 0.8089, 0.4775, 0.8628], ["Hf", 0.7357, 0.1857, 0.886], ["O", 0.8203, 0.4386, 0.6098], ["O", 0.7733, 0.4009, 0.6895], ["Hf", 0.3961, 0.3338, 0.5548], ["O", 0.7438, 0.6775, 0.6218], ["Hf", 0.801, 0.4944, 0.7421], ["Hf", 0.0969, 0.635, 0.6554], ["O", 0.7657, 0.1823, 0.709], ["Hf", 0.8363, 0.5775, 0.5754], ["O", 0.6199, 0.2845, 0.9022], ["O", 0.1854, 0.7536, 0.9117], ["Hf", 0.5349, 0.5716, 0.5441], ["Hf", 0.0986, 0.6093, 0.9272], ["O", 0.1016, 0.9869, 0.5918], ["O", 0.4353, 0.2578, 0.8199], ["O", 0.5217, 0.8046, 0.6966], ["O", 0.9629, 0.0158, 0.6627], ["Hf", 0.9002, 0.6234, 0.8487], ["Hf", 0.2277, 0.8794, 0.6078], ["O", 0.1272, 0.1064, 0.5132], ["O", 0.0967, 0.4689, 0.6467], ["Hf", 0.7198, 0.9115, 0.7353], ["Hf", 0.049, 0.0957, 0.8383], ["Hf", 0.4452, 0.7886, 0.5665], ["O", 0.4392, 0.6152, 0.593], ["Hf", 0.2464, 0.4628, 0.7365], ["O", 0.3289, 0.0335, 0.8412], ["O", 0.9693, 0.844, 0.8967], ["Hf", 0.2676, 0.0641, 0.9001], ["O", 0.2049, 0.5834, 0.7849], ["Hf", 0.1414, 0.3344, 0.9088], ["Hf", 0.891, 0.1627, 0.6718], ["O", 0.5215, 0.6786, 0.8043], ["O", 0.3241, 0.9336, 0.9291], ["Hf", 0.7191, 0.8036, 0.5821], ["O", 0.9414, 0.0914, 0.8859], ["O", 0.9612, 0.5028, 0.8098], ["O", 0.1263, 0.9943, 0.8877], ["O", 0.3989, 0.4312, 0.7577], ["O", 0.292, 0.3502, 0.9315], ["O", 0.0144, 0.7661, 0.682], ["O", 0.8831, 0.3934, 0.9825], ["O", 0.7642, 0.8251, 0.789], ["Hf", 0.6396, 0.3001, 0.694], ["O", 0.3184, 0.3887, 0.6034], ["Hf", 0.0479, 0.9247, 0.7052], ["Hf", 0.8972, 0.435, 0.9236], ["Hf", 0.5132, 0.9155, 0.6541], ["O", 0.5124, 0.1939, 0.6814], ["Hf", 0.6434, 0.7454, 0.9096], ["Hf", 0.6821, 0.1088, 0.585], ["O", 0.487, 0.9191, 0.5395], ["O", 0.4294, 0.3437, 0.9878], ["O", 0.8753, 0.8339, 0.6132], ["Hf", 0.0438, 0.091, 0.9338], ["O", 0.9609, 0.1935, 0.7298], ["O", 0.2532, 0.8415, 0.8433], ["Hf", 0.6853, 0.3725, 0.5901], ["O", 0.1667, 0.1196, 0.7953], ["O", 0.1772, 0.6131, 0.7077], ["O", 0.7425, 0.8271, 0.6839], ["Hf", 0.6446, 0.4607, 0.884], ["O", 0.3849, 0.859, 0.6221], ["O", 0.9684, 0.7626, 0.821], ["O", 0.4461, 0.4448, 0.5138], ["Hf", 0.3298, 0.7865, 0.8947], ["O", 0.7759, 0.6274, 0.6969], ["O", 0.7419, 0.9619, 0.5779], ["O", 0.0698, 0.4538, 0.9406], ["O", 0.1202, 0.0717, 0.7213], ["O", 0.157, 0.3822, 0.7812], ["O", 0.827, 0.3532, 0.7732], ["O", 0.9063, 0.9093, 0.7383], ["O", 0.7407, 0.0357, 0.7735], ["Hf", 0.2015, 0.343, 0.6477], ["Hf", 0.8868, 0.355, 0.8327], ["O", 0.5134, 0.6005, 0.6642], ["Hf", 0.5252, 0.35, 0.7859], ["O", 0.5275, 0.4277, 0.5866], ["O", 0.5766, 0.2299, 0.7508], ["O", 0.5616, 0.0475, 0.6184], ["Hf", 0.4311, 0.4917, 0.6312], ["O", 0.9495, 0.9931, 0.9596], ["Hf", 0.6726, 0.6978, 0.8172], ["O", 0.4849, 0.4345, 0.9077], ["O", 0.6138, 0.6102, 0.8743], ["O", 0.7534, 0.078, 0.9303], ["O", 0.6024, 0.9957, 0.7052], ["Hf", 0.9197, 0.4386, 0.6601], ["O", 0.5194, 0.0477, 0.7923], ["O", 0.1741, 0.7344, 0.6229], ["Hf", 0.4752, 0.2821, 0.9326], ["O", 0.8044, 0.7137, 0.5425], ["O", 0.15, 0.1876, 0.883], ["O", 0.6342, 0.6596, 0.9675], ["O", 0.9408, 0.5016, 0.7152], ["O", 0.2581, 0.5588, 0.9438], ["O", 0.4158, 0.6822, 0.5215], ["O", 0.1462, 0.6036, 0.5117], ["O", 0.7764, 0.7109, 0.8663], ["Hf", 0.0992, 0.2297, 0.7579], ["O", 0.611, 0.4067, 0.8288], ["O", 0.9597, 0.2907, 0.6551], ["O", 0.5988, 0.5798, 0.4859], ["O", 0.9976, 0.2443, 0.8072], ["O", 0.6132, 0.0838, 0.861], ["Hf", 0.4981, 0.5243, 0.7192], ["O", 0.3749, 0.6412, 0.7353], ["O", 0.7405, 0.8507, 0.9336], ["O", 0.1981, 0.0916, 0.9565], ["O", 0.8454, 0.2997, 0.8949], ["O", 0.5638, 0.1879, 0.9752], ["O", 0.6013, 0.7262, 0.5487], ["O", 0.3034, 0.058, 0.6025], ["Hf", 0.8654, 0.731, 0.6633], ["Hf", 0.9037, 0.9016, 0.8016], ["Hf", 0.1137, 0.4933, 0.8241], ["O", 0.6317, 0.0917, 0.5223], ["O", 0.7189, 0.2577, 0.5523], ["O", 0.7844, 0.2166, 0.8277], ["O", 0.2975, 0.2021, 0.6634], ["Hf", 0.8353, 0.1752, 0.7703], ["O", 0.8022, 0.9537, 0.8504], ["Hf", 0.4631, 0.1218, 0.8417], ["O", 0.6078, 0.8342, 0.8569], ["Hf", 0.4817, 0.7601, 0.7569], ["O", 0.0648, 0.6728, 0.9782], ["O", 0.2805, 0.2371, 0.5388], ["Hf", 0.4974, 0.0903, 0.7314], ["O", 0.1493, 0.8515, 0.7491], ["O", 0.0777, 0.9373, 0.8173], ["O", 0.2808, 0.8215, 0.554], ["O", 0.3604, 0.643, 0.8754], ["O", 0.038, 0.247, 0.9504], ["O", 0.4793, 0.2227, 0.5807], ["Hf", 0.2422, 0.9559, 0.7927], ["O", 0.5274, 0.4088, 0.6727], ["O", 0.7387, 0.4753, 0.9356], ["O", 0.9366, 0.5231, 0.5373], ["O", 0.3411, 0.8319, 0.7695], ["O", 0.8318, 0.1136, 0.6139], ["Hf", 0.2559, 0.0639, 0.6911], ["O", 0.1399, 0.2378, 0.609], ["O", 0.2214, 0.4425, 0.8664], ["O", 0.7766, 0.598, 0.7927], ["O", 0.4095, 0.0232, 0.6767], ["Hf", 0.0897, 0.8144, 0.8623], ["Hf", 0.1822, 0.1235, 0.5733], ["Hf", 0.4321, 0.1468, 0.6307], ["O", 0.937, 0.5886, 0.9097], ["O", 0.4824, 0.7706, 0.9319], ["Hf", 0.634, 0.6975, 0.6741], ["O", 0.5943, 0.6458, 0.7326], ["O", 0.9421, 0.606, 0.632], ["O", 0.0829, 0.6334, 0.8604], ["O", 0.6716, 0.2595, 0.6325], ["Hf", 0.6539, 0.9592, 0.8234], ["O", 0.3317, 0.0495, 0.7465], ["O", 0.5882, 0.808, 0.6196], ["O", 0.5919, 0.87, 0.7713]]}, "definitions": "The barrier for holes is the channel's valence edge less the insulator's, and that for electrons is the insulator's conduction edge less the channel's. By our own rule, the glass's valence edge passes over one filled level for every 20 anions, which in oxides usually puts it 0.2 to 0.7 eV under the highest, and with nitrogen can put it further. Its conduction edge passes over up to as many empty levels that are spread over fewer than ten atoms.", "notes_on_the_results": {"caveats": ["The channel has next to no gap in this calculation, and any that the real one has would lower the barrier for electrons."]}, "run_times": ["r²SCAN and HSE06 on the channel's crystal in our DFT code (8 atoms): 296 s on 16 vCPUs (Intel Xeon).", "melt, quench and vibrations of the glass with PET-MAD, 6 runs (99 atoms): 858 to 1,550 s each on 4 vCPUs (AMD EPYC, Intel Xeon).", "r²SCAN relaxation of the glass in our DFT code, 6 runs (99 atoms): 121 to 575 s each on 16 vCPUs (AMD EPYC, Intel Xeon).", "levels of the glass in our DFT code, once with HSE06 and twice with dielectric-dependent PBE0, 6 runs (99 atoms): 457 to 883 s each on 16 vCPUs (AMD EPYC, Intel Xeon).", "melt and quench of the insulator on the channel with PET-MAD, 10 runs (262 atoms): 839 to 2,691 s each on 16 vCPUs (AMD EPYC, Intel Xeon).", "r²SCAN relaxation of the stack in our DFT code, 10 runs (262 atoms): 435 to 2,194 s each on 16 vCPUs (AMD EPYC, Intel Xeon)."]}